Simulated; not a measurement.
{"reaction": "ZnHEt → ZnEt + H", "what": "Loss of H from ethylhydridozinc as a radical, in the gas", "ligands": {"Et": "ethyl"}, "about": "Each species is calculated as one uncharged molecule in vacuum, in its lowest form found, whatever its form in a real solid, liquid or vapour. Molecules are chosen to fill series, and some have never been made.", "series": ["Loss of X from ZnEtX as a radical, in the gas", "Loss of H from ZnHZ as a radical, in the gas"], "method": {"program": "The DFT code, in Gaussian basis sets, with all electrons and scalar relativity (X2C).", "structures": "Shapes, conformers and spins were searched with the learned potential OrbMol-v2. The lowest few of each spin were then relaxed in PBE0-D3(BJ), which also gave the harmonic vibrations. That used x2c-TZVPPall on C and H, and the energies' basis on other atoms.", "energies": "Single points on those structures, each with a search for lower electronic states, in x2c-TZVPPall (quadruple zeta from K on) with added diffuse functions, and with no counterpoise correction. Open shells are unrestricted, and so is a singlet where that lowers it. Each species has the spin that is lowest in ωB97M-V, which is the main method. ωB97M(2) is a double hybrid.", "CCSD(T)": "On restricted Hartree–Fock orbitals, in x2c-TZVPPall, plus MP2's change on going to x2c-QZVPPall with added diffuse functions. Hf to Hg instead have cc-pwCVTZ-PP and cc-pwCVQZ-PP, with core potentials. The valence is correlated, with any shells just under it, and the rest is frozen. It isn't extrapolated to a complete basis.", "thermal_terms": "An ideal gas at 1 bar, of rigid rotors with PBE0-D3(BJ)'s unscaled harmonic vibrations. The entropy of modes under about 100 cm⁻¹ is damped by Grimme's formula. Only one conformer counts, so entropies and free energies of floppy molecules are rough. All the methods share these terms, and the spin–orbit shift.", "charges_and_bond_orders": "Intrinsic charges and spin populations come from the DFT code's own form of intrinsic atomic orbitals, and bond orders are Wiberg–Mayer indices in similar orbitals.", "spin_orbit_coupling": "Only degenerate radicals' first-order lowering is counted, from their PBE0 orbitals, or for a free atom from the DFT code's built-in PBE atom."}, "check_against_measurements": "On 36 measured main-group bond enthalpies (nearly all to H, halogens or alkyls, and none of them to Ga or In), ωB97M-V is off by a mean of 10 kJ/mol (3.1%), and passes the marks that were set beforehand. Its changes between like molecules are 18% off, and 40 of the 40 clear ones have the right sign. The other methods' mean errors are PBE0-D3(BJ) 4.7% on 39, r²SCAN-D4 5.4% on 39, ωB97M(2) 3.3%, CCSD(T) 3.3% on 38. Cases that the two ωB97M functionals were probably fitted to don't count for those.", "check_of_the_search": "Of 139 random reactions that were searched again, with 2.5 times the effort and other random starts, 0 of 263 species and 2 of 32 saddles came out over 4 kJ/mol lower. The largest fall in a barrier was 41 kJ/mol (13%). The reaction enthalpies moved by a mean of 0.1 kJ/mol (0.04%). That leaves out 1 whose repeat hadn't ended.", "products_less_reactants": {"enthalpy_at_298_K_kJ_per_mol": {"ωB97M-V": 328.7, "PBE0-D3(BJ)": 310.1, "r²SCAN-D4": 317.3, "ωB97M(2)": 329.5, "CCSD(T)": 334.9}, "agreement": "The 5 values agree on its sign. They span 25 kJ/mol, or 8% of ωB97M-V's.", "its_parts_kJ_per_mol": {"ωB97M-V electronic energy": 342.7, "spin–orbit shift": 0.0, "PBE0-D3(BJ) zero-point energy": -19.3, "heating to 298 K": 5.4}, "PBE0-D3(BJ)_entropy_at_298_K_J_per_mol_K": 117, "ωB97M-V_Gibbs_energy_at_1_bar_kJ_per_mol": {"298 K": 294, "500 K": 270, "700 K": 245}, "D3(BJ)_dispersion's_part_of_PBE0's_value_kJ_per_mol": 0.7}, "the_broken_bond_in_PBE0-D3(BJ)": {"ligand": "H", "distances_Å": {"Zn–H": 1.529}, "bond_order": 0.54, "relaxed_force_constant_N_per_m": 216, "ligand's_intrinsic_charge_e": -0.52, "ligand's_Bader_charge_e": -0.37, "electronic_energy_to_part_the_unrelaxed_fragments_kJ_per_mol": 329, "their_relaxation_afterwards_kJ_per_mol": {"the rest": -5, "the ligand": 0}}, "ceilings_on_the_rate": {"method": "A rough ceiling, as no path was searched: the equilibrium constant, times the rate at which the two products would rejoin if every collision of hard spheres 5 Å across did so, and at most kT/h. A barrier to rejoining, a change of spin or the need to line up makes the real rate lower, perhaps by powers of ten. It's the forward rate alone, in the high-pressure limit, so a small molecule at a reactor's pressure can be far slower, and a surface far faster. The rates aren't checked against measurements, and an error of 10 kJ/mol changes one 8-fold at 300 °C. The methods share their entropies, whose error can be tenfold too, and isn't in the spread.", "200 °C": {"log10_of_the_rate_per_s": {"ωB97M-V": -19.5, "PBE0-D3(BJ)": -17.5, "r²SCAN-D4": -18.3, "ωB97M(2)": -19.6, "CCSD(T)": -20.2}, "spread_across_methods_in_powers_of_ten": 2.7, "in_ωB97M-V": {"set_by": "the products' parting", "ΔH_kJ_per_mol": 330, "log10_of_the_prefactor_of_exp(−ΔH/RT)_per_s": 16.9}}, "300 °C": {"log10_of_the_rate_per_s": {"ωB97M-V": -13.2, "PBE0-D3(BJ)": -11.5, "r²SCAN-D4": -12.2, "ωB97M(2)": -13.3, "CCSD(T)": -13.8}, "spread_across_methods_in_powers_of_ten": 2.3, "in_ωB97M-V": {"set_by": "the products' parting", "ΔH_kJ_per_mol": 331, "log10_of_the_prefactor_of_exp(−ΔH/RT)_per_s": 17.0}}, "400 °C": {"log10_of_the_rate_per_s": {"ωB97M-V": -8.8, "PBE0-D3(BJ)": -7.3, "r²SCAN-D4": -7.9, "ωB97M(2)": -8.8, "CCSD(T)": -9.2}, "spread_across_methods_in_powers_of_ten": 1.9, "in_ωB97M-V": {"set_by": "the products' parting", "ΔH_kJ_per_mol": 332, "log10_of_the_prefactor_of_exp(−ΔH/RT)_per_s": 17.0}}}, "species": [{"species": "ZnHEt", "name": "ethylhydridozinc", "formula": "C2H6Zn", "spin": "singlet", "starts_relaxed": {"by the learned potential": 24, "by DFT, until clearly higher": 1}, "in_PBE0-D3(BJ)": {"bonds_to_the_centre": [{"ligand": "H", "count": 1, "distances_Å": {"Zn–H": 1.529}, "bond_order": 0.54, "relaxed_force_constant_N_per_m": 216, "ligand's_intrinsic_charge_e": -0.52}, {"ligand": "Et", "count": 1, "distances_Å": {"Zn–C": 1.939}, "bond_order": 0.51, "relaxed_force_constant_N_per_m": 220, "ligand's_intrinsic_charge_e": -0.57}], "angles_degrees": {"C–Zn–H": [180]}, "centre's_charge_e": {"intrinsic": 1.08, "Bader": 0.76}, "dipole_moment_D": 0.6, "highest_filled_level_eV": -7.08, "orbital_gap_eV": 6.6, "zero_point_energy_kJ_per_mol": 185.5, "entropy_at_298_K_J_per_mol_K": 297, "strongest_harmonic_infrared_bands_[cm⁻¹,km/mol]": [[472, 50], [646, 55], [1926, 260], [3028, 72], [3106, 40]], "atoms_Å": "Zn 0.000 0.000 0.000; H -0.446 -0.540 -1.359; C 0.529 -0.326 2.872; C 0.563 0.684 1.725; H -0.475 -0.725 3.036; H 1.184 -1.180 2.685; H 0.851 0.121 3.818; H 1.575 1.088 1.614; H -0.069 1.546 1.967"}}, {"species": "ZnEt", "name": "ethylzinc", "formula": "C2H5Zn", "spin": "doublet", "⟨S²⟩_in_ωB97M-V": 0.758, "starts_relaxed": {"by the learned potential": 16, "by DFT, until clearly higher": 3}, "in_PBE0-D3(BJ)": {"bonds_to_the_centre": [{"ligand": "Et", "count": 1, "distances_Å": {"Zn–C": 2.043}, "bond_order": 0.61, "relaxed_force_constant_N_per_m": 106, "ligand's_intrinsic_charge_e": -0.51}], "centre's_charge_e": {"intrinsic": 0.51, "Bader": 0.28}, "centre's_intrinsic_spin_population": 0.51, "dipole_moment_D": 0.6, "highest_filled_level_eV": -4.97, "orbital_gap_eV": 2.91, "zero_point_energy_kJ_per_mol": 166.1, "entropy_at_298_K_J_per_mol_K": 299, "strongest_harmonic_infrared_bands_[cm⁻¹,km/mol]": [[1121, 61], [3022, 44], [3054, 15], [3084, 23], [3122, 36]], "atoms_Å": "Zn 0.000 0.000 0.000; C 0.828 0.681 -2.788; C 0.671 1.310 -1.417; H -0.117 0.287 -3.168; H 1.544 -0.143 -2.782; H 1.187 1.411 -3.523; H -0.056 2.125 -1.411; H 1.616 1.690 -1.021"}}, {"species": "H", "name": "hydrogen atom", "formula": "H", "smiles": "[H]", "spin": "doublet", "⟨S²⟩_in_ωB97M-V": 0.75}], "run_times": ["search over shapes, conformers and spins, with the learned potential OrbMol-v2, 2 runs (8 to 9 atoms): 19 to 31 s each on 4 vCPUs (AMD EPYC, Intel Xeon).", "PBE0-D3(BJ) relaxations and vibrations, in the DFT code, 3 runs (1 to 9 atoms): 4 to 82 s each on 4 vCPUs (AMD EPYC, Intel Xeon).", "single points in four functionals, with PBE0's charges and bond orders, in the DFT code, 3 runs (1 to 9 atoms): 7 to 50 s each on 4 vCPUs (AMD EPYC, Intel Xeon).", "CCSD(T) in a triple-zeta basis, and MP2 in a quadruple-zeta one, in the DFT code, 2 runs (8 to 9 atoms): 20 to 65 s each on 8 vCPUs (AMD EPYC).", "CCSD(T) in a triple-zeta basis, and MP2 in a quadruple-zeta one, in the DFT code (1 atoms): 2 s on 4 vCPUs (AMD EPYC).", "PBE0-D3(BJ) single points of the two unrelaxed fragments, in the DFT code (8 atoms): 4 s on 4 vCPUs (AMD EPYC)."]}